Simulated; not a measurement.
{"formula": "Y(HCO2)3", "space_group": "R3m", "property": "piezoelectric response", "method": {"name": "r²SCAN, from the Berry phases and stresses of strained cells, the Born charges and the vibrations at Γ, at 0 K", "program": "dft", "known_error": "In our tests of r²SCAN on three crystals like wurtzite, d₃₃ was 2 to 20% from the measured one, and a soft crystal's coefficients, or those whose electrons' and atoms' parts largely cancel, can be much further off."}, "notes": ["The H nuclei's zero-point motion is left out, and can change the response greatly where a hydrogen bond is short or a group of atoms turns easily.", "The coefficients are the independent ones of one domain, in Voigt's notation, with x along a and y in the plane of a and b. e is for a held strain, and d for a free crystal. Both change sign in the inverted crystal.", "The remaining notes are on the crystal's structure and ground state.", "The gap in r²SCAN is typically 20 to 30% too narrow, by our tests."], "structure": {"cell": {"a": 10.361, "c": 3.963}, "sites": [["Y", "3a", 0, 0, 0], ["H", "9b", 0.1612, 0.8388, 0.4754], ["C", "9b", 0.1796, 0.8204, 0.2119], ["O", "9b", 0.1315, 0.8685, 0.9831], ["O", "9b", 0.2492, 0.7508, 0.1608]], "relaxed_in": "r²SCAN", "starting_structure": "a calculated one from the Materials Project"}, "values": {"largest_longitudinal_e_C_per_m2": 0.35, "largest_longitudinal_d_pC_per_N": 4.6, "largest_shear_d_pC_per_N": 8.9, "size_of_hydrostatic_d_pC_per_N": 2.0, "largest_longitudinal_g_mV_m_per_N": 67.1, "largest_thickness_coupling_k2_percent": 1.5, "largest_shear_thickness_coupling_k2_percent": 3.2, "largest_clamped_film_e31f_C_per_m2": 0.37, "largest_harvesting_figure_GPa": 1.9, "e_C_per_m2": {"e15": -0.15, "e22": 0.2, "e31": -0.06, "e33": -0.35}, "d_pC_per_N": {"d15": -5.6, "d22": 3.5, "d31": 0.5, "d33": -2.9}, "elastic_constants_GPa": {"C11": 152, "C12": 80.6, "C13": 55.5, "C33": 140, "C44": 37.1, "C14": -8.2}}, "ground_state": {"method": "r²SCAN", "program": "dft", "energy_above_hull_meV_per_atom": 129, "magnetic_order": "none"}, "notes_on_the_results": {"notes": ["The longitudinal e is largest in size along c, at −0.35 C/m². Of that, +0.09 comes from the electrons with the atoms held, and −0.44 from the atoms' shifts, to which the vibration at 1387 cm⁻¹ (58% O and 39% C, by kinetic energy) gives −0.25.", "A plate's most nearly longitudinal thickness vibration has a coupling k² of up to 1.5%, with the plate's normal along c. Along it, the static permittivity with the cell held is 6.6, and the stiffness against stretching is 140 GPa. A shear thickness vibration's k² is up to 3.2%, with the normal along a. Its motion is along (x, y, z) = (0.00, 0.73, 0.68), with an e of 0.25 C/m² in size and a stiffness at zero field of 28.2 GPa. The static permittivity along that normal is 7.7.", "In a film that its substrate holds in the plane, the transverse coefficient e₃₁,f, which is the charge on its faces for a stretch in the plane, is up to 0.37 C/m² in size, with the film's normal along (x, y, z) = (0.00, −0.99, 0.10). With that normal, e₃₁,f is +0.37 C/m² for a stretch along (x, y, z) = (1.00, 0.00, 0.00), against +0.10 for one across that. Of the +0.37, −0.39 comes from the electrons with the atoms held, and +0.76 from the atoms' shifts, to which the vibration at 244 cm⁻¹ (57% O and 31% Y, by kinetic energy) gives +0.58. The harvesting figure e₃₁,f²/ε is up to 1.9 GPa, with the normal along (x, y, z) = (0.00, −0.99, 0.12), where the film's relative permittivity is 7.8.", "In size, the largest longitudinal d is 4.6 pC/N, along (x, y, z) = (0.00, −0.91, 0.42). The largest voltage coefficient g of a plate with electrodes on its faces, which is d over the free crystal's permittivity, both along its normal, is 67.1 mV m/N, along (x, y, z) = (0.00, −0.88, 0.48). The largest shear coefficient of any cut is 8.9 pC/N in size, with the field along a, and the shear in a plane that contains the field. The hydrostatic coefficient, which is the polarisation that an equal pressure on all sides gives, is 2.0 pC/N in size. For a field along the polar axis, in whichever sense gives the larger result, the least of the three principal strain coefficients is −0.4 pC/N. That is no further from zero than its error of 0.8 pC/N, so its sign isn't settled."]}, "run_times": {"this_property": ["r²SCAN DFPT Γ-point phonons, permittivity and Born charges with their ground state (13 atoms, 112 k-points, further k-points of its own for the field's response): 20 s on 16 vCPUs (Intel Xeon).", "r²SCAN single point with Berry-phase polarisation, 5 runs (13 atoms, 7×7×7 k-mesh): 8 to 15 s each on 4 vCPUs (AMD EPYC), summing to 64 s.", "Together these used 9.6 vCPU-minutes."]}}